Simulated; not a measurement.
{"formula": "YB2", "space_group": "P6/mmm", "property": "dilute substitutional solute", "of": {"solute": "P"}, "method": {"name": "r²SCAN supercell, relaxed in a fixed cell and corrected for its strain", "program": "our DFT code", "known_error": "In pure non-magnetic metals, plain r²SCAN missed 22 measured heats of solution by 0.13 eV on average and up to 0.5, 32 changes of volume by 0.6 Å³ and up to 3.8, with transition metals' the worst, and 18 bindings with a vacancy by 0.07 eV and up to 0.2, and all three heats at saturation were 0.3 to 0.7 eV too high; no compound was checked."}, "notes": ["One atom of P took the place of one of B or Y in a supercell of 54 atoms that repeats every 9.6 Å, and the atoms were relaxed in the fixed cell. Each of two unlike sites was calculated.", "Only the kinds of vacancy beside the solute were calculated, and the host's commonest may be another."], "values": {"replaces": "B", "heat_of_solution_from_its_element_eV": -2.3, "chemical_potential_of_the_replaced_atom_for_that_heat_from_its_element_eV": -0.94, "heat_of_solution_at_saturation_eV": 1.4, "change_of_volume_Å3_per_solute_atom": 5.2, "strongest_binding_with_a_neighbouring_vacancy_eV": 0.22, "that_vacancy_is_of": "B"}, "structure": {"cell": {"a": 3.299, "c": 3.866}, "sites": [["Y", "1a", 0, 0, 0], ["B", "2d", "1/3", "2/3", 0.5]], "relaxed_in": "r²SCAN", "starting_structure": "a measured one from the Crystallography Open Database"}, "ground_state": {"method": "r²SCAN", "program": "our DFT code", "energy_above_hull_meV_per_atom": 0, "magnetic_order": "none"}, "repeats": [{"of": "a solute", "report": ["P as a solute, by VASP in r²SCAN, with the atoms where our DFT code left them, and our DFT code's values in brackets: its heat of solution is −2.27 eV (−2.30), its heat at saturation is 1.44 eV (1.40), it changes the volume by 5.2 Å³ (5.2) and its binding energy with the vacancy is 0.22 eV (0.22).", "Only the sites that gave those values were repeated. The repeat keeps the first calculation's atoms and supercell, so it doesn't show whether a lower form was missed, or test the supercell's size. It takes the first calculation's corrections for finer k-points and for the cell's swelling, its bulk modulus, and its chemical potentials as counted from the elements."], "run_times": {"this_calculation": ["Our DFT code, r²SCAN single point (3 atoms, 486 k-points): 4 s on 4 vCPUs (AMD EPYC)."]}}], "notes_on_the_results": {"notes": ["Its heat of solution on B is −2.30 eV, counted from black P (space group Cmce; measured enthalpies usually start from red P or else from white P, which lies higher), so dissolving it gives off heat. That is for the growth of the host that favours the solute most, with a chemical potential, counted from the element at 0 K, of −0.94 eV for B, in equilibrium with elemental Y. The heat would be 3.80 eV on Y, in the growth that favours each. So those differences needn't be site preferences. The P prefers the site of B to that of Y by 6.18 eV where the host is grown poorest in B, and the site of B to that of Y by 6.07 eV where it is poorest in Y. At saturation the heat on B is 1.40 eV, with chemical potentials, counted from the elements at 0 K, of −3.67 eV for P and −0.90 eV for B, in equilibrium with solid Y₂B₅ (structure by analogy) and solid Y₆P₅ from Alexandria. That heat depends on how stable solid Y₂B₅ and solid Y₆P₅ really are, for which only a predicted structure was used. The higher the heat at saturation, the less dissolves.", "With the P on B, relaxing moves the nearest atoms: 3 B by 0.13 Å outwards. The P stays on the site, and as nearest neighbours has 3 B at 2.04 Å. By the cell's stress and the host's bulk modulus, each atom of P would swell the crystal by 5.2 Å³, or 43% of a mean atom's volume. For the fixed cell's strain, 0.01 eV has been taken off its energy there. This state has no moments, and no run started with one on the solute.", "On Y the P would change the volume by −6.1 Å³, ends 0.81 Å off the site, and has 3 B at 2.02 to 2.18 Å.", "Its binding energy with a vacancy of B at 1.90 Å is 0.22 eV, so they attract. There the P, which is on B, moves 0.05 Å away from the empty site. That is counted from the solute and the vacancy in cells of their own, with every cell corrected for its strain.", "No site between the atoms was calculated. Each cell was relaxed again after the P, or a lone vacancy's neighbour, had been pushed 0.3 Å off its place, so that no symmetry could hold it. That lowered the cell's energy by 0.53 eV for the lone P on Y, and the results above are for that form. A lower form may still have been missed. Zero-point motion and the entropy of vibrations are left out."]}, "run_times": {"this_property": ["Our DFT code, r²SCAN single point, 3 runs (3 atoms, 3,888 k-points): 7 to 8 s each on 4 vCPUs (AMD EPYC), summing to 23 s.", "Our DFT code, r²SCAN single point, 5 runs (6×6×6 k-mesh): from 22 s to 1.9 min (both of those: 54 atoms) on 16 vCPUs (AMD EPYC), summing to 4.7 min.", "Our DFT code, r²SCAN relaxation in a fixed cell, 13 runs (3×3×3 k-mesh): from 11 s (54 atoms, 4 steps) to 48 s (54 atoms, 9 steps) on 16 vCPUs (AMD EPYC), summing to 5.0 min.", "Its runs, timed or not, include those on the perfect crystal, but not any shared ones behind its elements' energies and its competing phases."]}}